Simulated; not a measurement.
{"formula": "BaCuP", "space_group": "P6_3/mmc", "property": "Bader charges", "method": {"name": "r²SCAN, with Bader's analysis of the density", "program": "our DFT code", "known_error": "In our tests on over 100 crystals, our DFT code's and VASP's mean charges of an element differed by 0.01 e in the median, and by about 0.3 e at most, in perchlorates, where our DFT code's match a calculation with all the electrons."}, "notes": ["A Bader charge is not an oxidation state: in a salt it's usually smaller, and in an alloy it also counts how the atoms share the space.", "Our own script averages the atoms' charges, and gives any maximum of the density on a bond between two like atoms of a non-metal or metalloid to those atoms.", "Electrons between the atoms, as in an electride, count as an atom's unless the density has a maximum there."], "caution": "The crystal's structure or ground state is in some doubt; see the notes after the results.", "values": {"mean_charges_e": {"Ba": 1.3, "Cu": -0.01, "P": -1.29}, "mean_basin_volumes_Å3": {"Ba": 25.9, "Cu": 17.1, "P": 26.9}}, "structure": {"cell": {"a": 4.189, "c": 9.21}, "sites": [["Ba", "2a", 0, 0, 0], ["Cu", "2c", "1/3", "2/3", 0.25], ["P", "2d", "1/3", "2/3", 0.75]], "relaxed_in": "r²SCAN", "starting_structure": "a calculated one from the Materials Project"}, "ground_state": {"method": "r²SCAN", "program": "our DFT code", "energy_above_hull_meV_per_atom": 0, "magnetic_order": "none"}, "notes_on_the_results": {"notes": ["The remaining notes are on the crystal's structure and ground state.", "Learned potentials relaxed some other structures of this formula and put them higher, and DFT didn't calculate them, so one may still be lower."]}, "run_times": {"this_property": ["Our DFT code, r²SCAN single point with Bader charges (6 atoms, 864 k-points): 16 s on 4 vCPUs (Intel Xeon)."]}}